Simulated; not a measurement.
{"formula": "TiNiCuZn", "space_group": "F-43m", "property": "orbital make-up of the electronic states", "method": {"name": "r²SCAN, with Löwdin's projections of the states", "program": "our DFT code", "known_error": "In our tests on 61 crystals, our DFT code and VASP agreed within 0.05 eV on a centre and 1 point on a share nine times in ten, but another choice of orbitals often changes a share by 10 to 60% of itself, and typically moves a centre by 0.1 eV, or by 0.3 for an early metal's d and 0.7 for a metal's p."}, "notes": ["Our DFT code projects the states on free atoms' orbitals, made orthogonal by Löwdin's method, and our own script averages over energy, so counts and shares are approximate.", "A shell's centre is the mean energy of the middle 80% of its filled states, over all its element's atoms, and its marks are the means around their 10% and 90% points. Its count includes its share of the bonds, so a formally empty shell has one too.", "In our tests against measurement (in arXiv:1505.05245 and arXiv:2007.11150), r²SCAN put the d states of Zn and Cd 1.6 to 3.2 eV too high.", "Energies are from the Fermi level, and states are counted down to −12 eV, or −17 for Ti 3d and Zn 3d. A shell may have gaps between its marks, so its centre is a mean and needn't be a level. Weight in a distant band can pull a mark far out, and the centre too.", "Densities of states are of both spins, and are converged to about 5%, except beside narrow peaks and in dips. Those at the Fermi level are averaged over about 0.1 eV, so beside a steep edge they take in its tail.", "The rest of the states lies in shells that aren't named, such as most elements' outer s, or in no orbital, as between the atoms. Most metals' empty p shells aren't projected on, so their neighbours' counts and shares take in part of that weight."], "values": {"filled_shells": {"Ti 3d": {"electrons_per_atom": 3.1, "centre_eV": -2.11, "lower_mark_eV": -5.0, "upper_mark_eV": -0.2}, "Ni 3d": {"electrons_per_atom": 8.9, "centre_eV": -2.06, "lower_mark_eV": -3.3, "upper_mark_eV": -1.1}, "Cu 3d": {"electrons_per_atom": 9.7, "centre_eV": -3.62, "lower_mark_eV": -4.4, "upper_mark_eV": -2.5}, "Zn 3d": {"electrons_per_atom": 9.9, "centre_eV": -7.28, "lower_mark_eV": -7.5, "upper_mark_eV": -6.8}}, "states_at_the_fermi_level_per_eV_per_atom": 0.78, "mean_states_per_eV_per_atom_in_ranges_from_the_fermi_level": {"−1.5 to 0 eV": 0.6, "−0.3 to 0 eV": 0.69, "0 to 0.3 eV": 0.75, "0 to 1.5 eV": 0.57}, "shares_at_the_fermi_level_percent": {"Ti 3d": 54, "Ni 3d": 21, "Cu 3d": 7, "the rest": 18}, "states_at_the_fermi_level_per_eV_per_atom_of_its_element": {"Ti 3d": 1.69, "Ni 3d": 0.64, "Cu 3d": 0.23, "Zn 3d": 0.014}}, "structure": {"cell": {"a": 5.875}, "sites": [["Ti", "4a", 0, 0, 0], ["Ni", "4c", 0.25, 0.25, 0.25], ["Cu", "4d", 0.75, 0.75, 0.75], ["Zn", "4b", 0.5, 0.5, 0.5]], "relaxed_in": "r²SCAN", "starting_structure": "a calculated one from the Open Quantum Materials Database"}, "ground_state": {"method": "r²SCAN", "program": "our DFT code", "energy_above_hull_meV_per_atom": 19, "magnetic_order": "none"}, "notes_on_the_results": {"notes": ["Within 1.5 eV of the Fermi level the density of states, per eV and atom and averaged over about 0.1 eV, is highest (1.91) at the upper end of that range. Within 1.5 eV of the Fermi level it is lowest (0.23) at +0.60 eV."]}, "run_times": {"this_property": ["Our DFT code, r²SCAN single point with density of states (4 atoms, 11×11×11 k-mesh, 19×19×19 k-mesh for the density of states): 19 s on 4 vCPUs (AMD EPYC)."]}}